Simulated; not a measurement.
{"formula": "Ba2DySbO6", "space_group": "Fm-3m", "property": "infrared spectrum", "method": {"name": "r²SCAN, from the harmonic vibrations at Γ and the Born charges", "program": "our DFT code", "known_error": "In our tests of r²SCAN on 200 measured infrared and Raman lines of 41 crystals, half of the frequencies were within 1.6% and nine in ten within 7%, soft ones worst, but no intensity was compared with a measurement; none of those tests used our PAW files with 4f in the core."}, "notes": ["By symmetry, the optical modes are A1g + Eg + 2T2g, seen in Raman spectra alone; 4T1u, seen in infrared spectra alone; and T1g + T2u, seen in neither.", "Only a few kinds of bond are examined in naming a mode's motion, so it may also stretch others.", "The lines are at their harmonic, transverse frequencies. Stability away from Γ wasn't calculated. Intensities are areas, averaged over directions and for a mole of the formula as it's written. A relative one has the largest as 100, and is null where symmetry forbids the line. Only the main shares of the kinetic energy are given.", "The values leave out spin–orbit coupling.", "The remaining notes are on the crystal's structure and ground state.", "Dy is calculated as trivalent, with its 4f electrons held in the core, so their moment and levels are left out. Its PAW file is pslibrary's, regenerated with an added f projector that was set by agreement with VASP.", "The gap in r²SCAN is usually too narrow, but the 4f levels that are left out, above all Pr's and Tb's, can really lie inside a wide gap, and make the real one narrower still.", "The ground state's values with spin–orbit coupling are our DFT code's without it, plus the changes that VASP finds in r²SCAN, since our DFT code can't add it with our PAW files that hold 4f electrons in the core."], "caution": "Some of these results are doubtful; see the notes after them.", "values": {"infrared_active_lines": 4, "strongest_line_cm-1": 615, "its_intensity_km_per_mol": 3083, "total_intensity_km_per_mol": 8226, "highest_polar_longitudinal_frequency_cm-1": 713, "lines": [{"frequency_cm-1": 27, "symmetry": "T1g", "relative_intensity": null, "raman_active": false, "kinetic_energy": "O 100%"}, {"frequency_cm-1": 101, "symmetry": "T2g", "relative_intensity": null, "raman_active": true, "kinetic_energy": "Ba 99%"}, {"frequency_cm-1": 107, "symmetry": "T1u", "relative_intensity": 29, "raman_active": false, "kinetic_energy": "Ba 57%, O 17%"}, {"frequency_cm-1": 191, "symmetry": "T1u", "relative_intensity": 60, "raman_active": false, "kinetic_energy": "Dy 59%, O 30%"}, {"frequency_cm-1": 236, "symmetry": "T2u", "relative_intensity": null, "raman_active": false, "kinetic_energy": "O 100%"}, {"frequency_cm-1": 322, "symmetry": "T1u", "relative_intensity": 78, "raman_active": false, "kinetic_energy": "Sb 53%, O 44%"}, {"frequency_cm-1": 372, "symmetry": "T2g", "relative_intensity": null, "raman_active": true, "kinetic_energy": "O 99%"}, {"frequency_cm-1": 579, "symmetry": "Eg", "relative_intensity": null, "raman_active": true, "kinetic_energy": "O 100%", "motion": "stretches Sb–O"}, {"frequency_cm-1": 615, "symmetry": "T1u", "relative_intensity": 100, "raman_active": false, "kinetic_energy": "O 94%", "motion": "stretches Sb–O"}, {"frequency_cm-1": 764, "symmetry": "A1g", "relative_intensity": null, "raman_active": true, "kinetic_energy": "O 100%", "motion": "stretches Sb–O"}]}, "structure": {"cell": {"a": 8.434}, "sites": [["Ba", "8c", 0.25, 0.25, 0.25], ["Dy", "4a", 0, 0, 0], ["Sb", "4b", 0.5, 0.5, 0.5], ["O", "24e", 0.2639, 0, 0]], "relaxed_in": "r²SCAN", "starting_structure": "a measured one from the Crystallography Open Database"}, "ground_state": {"method": "r²SCAN", "program": "our DFT code", "energy_above_hull_meV_per_atom": 0, "magnetic_order_without_4f_moments": "none"}, "notes_on_the_results": {"notes": ["The Born charges, as means over directions and each element's atoms, are 2.72 for Ba, 4.28 for Dy, 4.91 for Sb and −2.44 for O. A line's dipole needn't follow from the mean Born charges, since their principal values run from −3.38 to −1.97 for O. A flat surface's strongest phonon polariton, at which the permittivity is −1, lies at 689 cm⁻¹.", "The lowest vibration at Γ, at 27 cm⁻¹, is too near zero to tell whether the crystal would distort."]}, "run_times": {"this_property": ["Our DFT code, r²SCAN DFPT Γ-point phonons, permittivity and Born charges with their ground state (10 atoms, 4×4×4 k-mesh, 4×4×4 k-mesh for the field's response in a reduced basis, 8×8×8 k-mesh for the sum of the electric susceptibility): 5.1 min on 4 vCPUs (Intel Xeon 6975P-C)."]}}